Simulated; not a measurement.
{"formula": "WPd4Pt", "space_group": "P2/m", "property": "orbital make-up of the electronic states", "method": {"name": "r²SCAN, with Löwdin's projections of the states", "program": "our DFT code", "known_error": "In our tests on 61 crystals, our DFT code and VASP agreed within 0.05 eV on a centre and 1 point on a share nine times in ten, but another choice of orbitals often changes a share by 10 to 60% of itself, and typically moves a centre by 0.1 eV, or by 0.3 for an early metal's d and 0.7 for a metal's p."}, "notes": ["Our DFT code projects the states on free atoms' orbitals, made orthogonal by Löwdin's method, and our own script averages over energy, so counts and shares are approximate.", "A shell's centre is the mean energy of the middle 80% of its filled states, over all its element's atoms, and its marks are the means around their 10% and 90% points. Its count includes its share of the bonds, so a formally empty shell has one too.", "Energies are from the Fermi level, and states are counted down to −12 eV, or −17 for W 5d. A shell may have gaps between its marks, so its centre is a mean and needn't be a level. Weight in a distant band can pull a mark far out, and the centre too.", "Densities of states are of both spins, and are converged to about 5%, except beside narrow peaks and in dips. Those at the Fermi level are averaged over about 0.1 eV, so beside a steep edge they take in its tail.", "The rest of the states lies in shells that aren't named, such as most elements' outer s, or in no orbital, as between the atoms. Most metals' empty p shells aren't projected on, so their neighbours' counts and shares take in part of that weight.", "These states are calculated without spin–orbit coupling, which would split Pt 5d and W 5d."], "values": {"filled_shells": {"W 5d": {"electrons_per_atom": 4.7, "centre_eV": -3.3, "lower_mark_eV": -6.0, "upper_mark_eV": -0.5}, "Pd 4d": {"electrons_per_atom": 9.2, "centre_eV": -2.96, "lower_mark_eV": -5.1, "upper_mark_eV": -0.8}, "Pt 5d": {"electrons_per_atom": 8.9, "centre_eV": -3.86, "lower_mark_eV": -6.0, "upper_mark_eV": -1.0}}, "states_at_the_fermi_level_per_eV_per_atom": 0.72, "mean_states_per_eV_per_atom_in_ranges_from_the_fermi_level": {"−1.5 to 0 eV": 1.16, "−0.3 to 0 eV": 0.83, "0 to 0.3 eV": 0.68, "0 to 1.5 eV": 0.66}, "shares_at_the_fermi_level_percent": {"Pd 4d": 50, "W 5d": 22, "Pt 5d": 12, "the rest": 15}, "states_at_the_fermi_level_per_eV_per_atom_of_its_element": {"W 5d": 0.96, "Pd 4d": 0.54, "Pt 5d": 0.53}}, "structure": {"cell": {"a": 4.815, "b": 2.767, "c": 6.759, "beta": 90.68}, "sites": [["W", "1a", 0, 0, 0], ["Pd", "2m", 0.323, 0, 0.3285], ["Pd", "2n", 0.165, 0.5, 0.6719], ["Pt", "1e", 0.5, 0.5, 0]], "relaxed_in": "r²SCAN", "starting_structure": "a calculated one from the Alexandria database"}, "ground_state": {"method": "r²SCAN", "program": "our DFT code", "energy_above_hull_meV_per_atom": 75, "magnetic_order": "none"}, "notes_on_the_results": {"notes": ["Within 1.5 eV of the Fermi level the density of states, per eV and atom and averaged over about 0.1 eV, is highest (1.50) at −0.55 eV. Within 1.5 eV of the Fermi level it is lowest (0.57) at the upper end of that range."]}, "run_times": {"this_property": ["Our DFT code, r²SCAN single point with density of states (6 atoms, 624 k-points, 3,360-point k-mesh for the density of states): 29 s on 16 vCPUs (AMD EPYC)."]}}